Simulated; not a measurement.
{"formula": "Bi2Ti2O7", "space_group": "Fd-3m", "property": "Seebeck coefficient against doping and temperature", "of": {"carriers": "holes"}, "method": {"name": "Boltzmann equation at a constant relaxation time, on r²SCAN's bands with spin–orbit coupling", "program": "The DFT code and BoltzTraP2 26.3.1", "known_error": "In our only tests with gaps over 1 eV in r²SCAN, on three oxides and TiCoSb, whose gaps reach 2.2 eV, it fell short of all 14 measured coefficients, typically by a third."}, "notes": ["BoltzTraP2 interpolated the bands from 65 k-points that symmetry leaves distinct, and misses further points near the edges by about 1 meV.", "Each mass is that of one parabolic band with as many holes and the same conductivity or Seebeck coefficient.", "While one sign of carrier conducts, the coefficient depends on how the relaxation time changes with energy, and not on its length. The second set of values has scattering in proportion to the density of states, which in doped crystals missed measurements by more, nearly always falling short, and sometimes had the wrong sign.", "Doping only moves the Fermi level in the static crystal's bands, which is crude at 10²¹ per cm³. Phonon drag and polarons are left out, and whether the crystal can be so doped or so heated isn't calculated.", "The remaining notes are on the crystal's structure and ground state.", "With spin–orbit coupling a gap in r²SCAN is usually too narrow, so it needn't be nearer the real one than the gap without."], "caution": "Some of these results are doubtful; see the notes after them.", "structure": {"origin_choice": 2, "cell": {"a": 10.322}, "sites": [["Bi", "16c", 0, 0, 0], ["Ti", "16d", 0.5, 0.5, 0.5], ["O", "8a", 0.125, 0.125, 0.125], ["O", "48f", 0.4264, 0.125, 0.125]], "relaxed_in": "r²SCAN", "starting_structure": "a calculated one from the Materials Project"}, "values": {"net_doping_per_cm3": [1e+18, 1e+19, 1e+20, 1e+21], "seebeck_coefficient_microvolt_per_K": {"300 K": [826, 628, 429, 230], "600 K": [862, 664, 465, 265], "900 K": [881, 682, 484, 284]}, "seebeck_coefficient_with_scattering_by_density_of_states_microvolt_per_K": {"300 K": [858, 660, 463, 280], "600 K": [919, 720, 522, 322], "900 K": [914, 715, 517, 314]}, "conductivity_over_relaxation_time_1e18_per_ohm_m_s": {"300 K": [0.0071, 0.071, 0.7, 6.8], "600 K": [0.006, 0.06, 0.6, 5.9], "900 K": [0.0056, 0.056, 0.56, 5.5]}, "fermi_level_below_the_valence_band_top_eV": {"300 K": [-0.19, -0.13, -0.07, -0.01], "600 K": [-0.43, -0.31, -0.19, -0.06], "900 K": [-0.67, -0.49, -0.31, -0.12]}, "conductivity_mass_in_electron_masses": {"300 K": [4.0, 4.0, 4.0, 4.2], "600 K": [4.7, 4.7, 4.7, 4.8], "900 K": [5.1, 5.1, 5.1, 5.1]}, "seebeck_mass_in_electron_masses": {"300 K": [13, 13, 13, 12], "600 K": [8.7, 8.7, 8.6, 8.3], "900 K": [6.7, 6.7, 6.7, 6.4]}, "highest_power_factor_over_relaxation_time_1e10_W_per_m_K2_s": {"300 K": 36, "600 K": 41, "900 K": 44}, "doping_at_that_power_factor_per_cm3": {"300 K": 1e+21, "600 K": 1e+21, "900 K": 1e+21}, "seebeck_coefficient_at_that_power_factor_microvolt_per_K": {"300 K": 230, "600 K": 265, "900 K": 284}, "gap_of_these_bands_eV": 2.63}, "ground_state": {"method": "r²SCAN", "program": "dft", "energy_above_hull_meV_per_atom": 56, "magnetic_order": "none"}, "notes_on_the_results": {"notes": ["The bands have a gap of 2.63 eV, against a gap of 3.06 eV without spin–orbit coupling.", "Within 0.3 eV of their top, the valence bands have maxima at L (4 valleys, shared by 2 bands), at X (3 valleys, shared by 2 bands, 0.01 eV lower) and at X (3 valleys, shared by 2 bands, 0.20 eV lower). Valleys with a barrier of under 15 meV between them count as one.", "The highest power factor is sought among the dopings of 10¹⁷ to 10²¹ per cm³ that give the coefficient the carriers' own sign, and leave the Fermi level within 0.5 eV of the gap. At 300, 600 and 900 K it is still rising at one of those limits.", "The remaining notes are on the crystal's structure and ground state.", "Another structure of this formula, one from the Materials Project in space group Pna2_1, lies 38 meV per atom below the crystal.", "Without spin–orbit coupling, a wide gap in r²SCAN of an oxide of Bi is typically within about 10% of the measured edge of absorption."]}, "run_times": {"this_property": ["r²SCAN+SOC single point with band energies, 3 runs (22 atoms, 4×4×4 k-mesh): from 11 s (bands at 10 k-points) to 23 s (bands at 53 k-points) on 16 vCPUs (AMD EPYC), summing to 48 s.", "BoltzTraP2, band interpolation and Boltzmann transport (22 atoms, 23 bands, 65 irreducible k-points): 7 s on 4 vCPUs (AMD EPYC).", "BoltzTraP2, band interpolation and search for valleys (22 atoms, 23 bands, 65 irreducible k-points): 3 s on 4 vCPUs (AMD EPYC).", "Together these used 13 vCPU-minutes."]}}